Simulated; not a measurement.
{"formula": "Hf3Ti2In4", "space_group": "C2/m", "property": "magnetic ground state among collinear orders", "method": {"name": "r²SCAN", "program": "dft", "known_error": "On metals with no moment on V to Ni or in an f shell in our tests, it told rightly whether a magnet has a net moment or is an antiferromagnet in 4 of 7, gave moments to 7 of 18 that have no magnetic order, and made weak magnets' moments several times too large. Its competing phases and elements may have used any of our builds. Put on one zero, their energies agreed within 0.13 meV per atom in nine of ten, but about one magnetic run in fifty ended in another state."}, "notes": ["The moments are spins alone, and a site's is that within a sphere whose radius is about 0.4 of its atom's shortest bond.", "A label such as Hf2 counts that element's sites, in the structure's order.", "The values with spin–orbit coupling rest on a further run, with no atom moved and the spins started along c. All the others leave it out.", "r²SCAN can give a metal moments that are too large, or that the real one lacks, and can choose the wrong order."], "caution": "Some of these results are doubtful; see the notes after them.", "values": {"magnetic_order": "antiferromagnetic", "kind_of_order_is_decided_in_this_method": true, "net_moment_μB_per_formula_unit": 0.0, "site_moments_μB": {"Hf2": [0.22, -0.22], "Ti": [0.96, -0.96]}, "with_spin_orbit": {"sizes_of_spin_moments_μB": {"Hf": {"from": 0.0, "to": 0.22}, "Ti": 0.96}}, "without_it_on_the_same_k_points": {"sizes_of_spin_moments_μB": {"Hf": {"from": 0.0, "to": 0.22}, "Ti": 0.96}}, "list_of_orders": [{"order": "the ground state's order (spins opposed in all of the Ti–Ti pairs at 4.08 Å, none at 4.47 Å, half at 5.33 Å, all at 7.16 Å and none at 7.20 Å)", "energy_meV_per_magnetic_atom": -58}, {"order": "spins opposed in all of the Ti–Ti pairs at 4.08 Å, none at 4.47 Å, half at 5.33 Å, none at 7.16 Å and all at 7.20 Å", "energy_meV_per_magnetic_atom": -49}, {"order": "spins opposed in none of the Ti–Ti pairs at 4.08 Å, all of the Hf1–Ti pairs at 4.46 Å, none of the Ti–Ti pairs at 4.47 Å, all at 5.33 Å, none at 7.16 Å and none at 7.20 Å (0.4 μB on Hf)", "energy_meV_per_magnetic_atom": -27}, {"order": "parallel spins (0.2 μB on Hf)", "energy_meV_per_magnetic_atom": 0}]}, "structure": {"cell": {"a": 9.846, "b": 4.075, "c": 9.755, "beta": 108.2}, "sites": [["Hf", "2a", 0, 0, 0], ["Hf", "4i", 0.3313, 0, 0.4364], ["Ti", "4i", 0.336, 0, 0.7819], ["In", "4i", 0.0045, 0, 0.3275], ["In", "4i", 0.3328, 0, 0.11]], "relaxed_in": "r²SCAN", "starting_structure": "a calculated one from the Alexandria database"}, "ground_state": {"method": "r²SCAN", "program": "dft", "energy_above_hull_meV_per_atom": 37}, "notes_on_the_results": {"notes": ["By their coarse meshes of k-points, the list's energies can be several meV off.", "Spins are opposed in all of the Ti–Ti pairs at 4.08 Å and in none at 4.47 Å. The spins form (110) layers 1.2 to 2.5 Å apart, two up and two down.", "This is the lowest state found from 21 collinear starts. The list's distances and energies, per Ti, are from rougher runs with fewer k-points, on one structure close to the final one. With the two compared states relaxed and with the full k-points, this state lies 42 meV per Ti below parallel spins. The list leaves out further states, from −21 up."]}}